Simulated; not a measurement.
{"formula": "CaNiIn2", "space_group": "Cmcm", "property": "electric field gradients and quadrupole couplings", "method": {"name": "r²SCAN", "program": "our DFT code", "known_error": "In our tests on 74 crystals, 83 quadrupole couplings of various elements lay typically 10% from the measured ones, and within 25% four times in five, though small ones can be far off."}, "notes": ["The gradients are for atoms at rest. Vzz is the tensor's principal value of largest size. A coupling is the size of eQVzz/h, for the isotope's tabulated quadrupole moment Q (Stone, IAEA, INDC(NDS)-0833, 2021).", "Spin–orbit coupling is left out, which can move the gradients at and beside In. In our tests it moved some heavy elements' by next to nothing, and Bi's in Bi₂Se₃ by over half.", "The gradient at Ni is less sure than the known error says. In our repeats of gradients over 0.3 × 10²¹ V/m² that passed our other checks, our DFT code's and VASP's sizes differed by over a quarter at 17 of 48 sites of Ni and 12 of 44 of Ir, against 4% of all others."], "caution": "Some of these results are doubtful; see the notes after them.", "values": {"sites": {"Ca": {"Vzz_1e21_V_per_m2": 2.2, "asymmetry": 0.84, "isotope": "43Ca", "quadrupole_coupling_size_MHz": 2.17, "highest_NQR_line_MHz": 0.431}, "Ni": {"Vzz_1e21_V_per_m2": -1.98, "asymmetry": 0.31, "isotope": "61Ni", "quadrupole_coupling_size_MHz": 7.74, "highest_NQR_line_MHz": 3.93}, "In": {"Vzz_1e21_V_per_m2": 9.45, "asymmetry": 0.31, "Vzz_axis": "along b", "isotope": "115In", "quadrupole_coupling_size_MHz": 176, "highest_NQR_line_MHz": 29.2}}}, "structure": {"cell": {"a": 4.314, "b": 10.464, "c": 7.551}, "sites": [["Ca", "4c", 0, 0.0599, 0.25], ["Ni", "4c", 0, 0.7816, 0.25], ["In", "8f", 0, 0.3484, 0.0529]], "relaxed_in": "r²SCAN", "starting_structure": "a calculated one from the Materials Project"}, "ground_state": {"method": "r²SCAN", "program": "our DFT code", "energy_above_hull_meV_per_atom": 2, "magnetic_order": "none"}, "notes_on_the_results": {"notes": ["By Löwdin's projections, In's p orbital along the axis of Vzz holds 0.74 electrons, and the two across it 0.82 each on average. These counts move charge from anions to cations, so they compare only between sites with like neighbours, and to about 0.03 electron. So small an imbalance says little about the gradient.", "At Ca and Ni, a coarser mesh of k-points may change the gradient by up to a quarter, or by 0.04 × 10²¹ V/m² where it is small.", "Where the asymmetry is near 1, Vzz's sign and axis say little."]}, "run_times": {"this_property": ["Our DFT code, r²SCAN single point with electric field gradients, 2 runs (8 atoms): 13 s (1,080 k-points) and 22 s (2,240 k-points) on 16 vCPUs (Intel Xeon).", "Our DFT code, r²SCAN single point (8 atoms, 540 k-points): 40 s on 4 vCPUs (Intel Xeon).", "Together these used 12 vCPU-minutes."]}}